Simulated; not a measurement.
{"formula": "CuGa(SO4)2", "space_group": "C2/m", "property": "elastic stiffness", "method": {"name": "r²SCAN, from the stresses under small strains with the atoms relaxed, at 0 K", "program": "dft", "known_error": "In our tests of r²SCAN on semiconductors and insulators without moments, the bulk modulus was typically 6% from the measured one (167 crystals), and the shear modulus 4%, mostly too high (57)."}, "notes": ["The remaining notes are on the crystal's structure and ground state.", "r²SCAN binds monovalent Cu in oxides too weakly against divalent Cu and the metal, by about 0.1 eV for each Cu atom in our test against measurement. So it makes Cu₂O unstable against CuO and Cu, though the real one is stable.", "r²SCAN puts Cu's and Ag's filled d levels too high, so such a compound's gap is typically 0.8 to 1.5 eV too narrow, and can close."], "caution": "Some of these results are doubtful; see the notes after them.", "structure": {"cell": {"a": 8.051, "b": 5.131, "c": 7.43, "beta": 99.29}, "sites": [["Cu", "2a", 0, 0, 0], ["Ga", "2c", 0, 0, 0.5], ["S", "4i", 0.3256, 0, 0.2922], ["O", "4i", 0.2254, 0, 0.1109], ["O", "4i", 0.226, 0, 0.4422], ["O", "8j", 0.064, 0.2655, 0.6899]], "relaxed_in": "r²SCAN", "starting_structure": "a calculated one, made by putting other elements into a structure from the Materials Project or the Crystallography Open Database and relaxing it with the learned potential PET-OMat"}, "values": {"bulk_modulus_GPa": null, "shear_modulus_GPa": null, "young_modulus_GPa": null, "poisson_ratio": null, "elastically_stable": null, "elastic_constants_GPa": null, "density_g_per_cm3": 3.57}, "ground_state": {"method": "r²SCAN", "program": "dft", "energy_above_hull_meV_per_atom": 41, "magnetic_order": "none"}, "notes_on_the_results": {"notes": ["A strain of about 1% moves atoms by up to 0.15 Å, too far for the stresses to be taken as linear in it, so there are no reliable elastic constants. The crystal is very soft along that motion, or unstable. Atoms of the site O3, counting that element's sites in the structure's order, move furthest, one of them roughly along [1−11], under the strain ε₅ = −1.5%, ε₆ = +1.5% (x along a and y in the plane of a and b).", "A linear fit to the stresses all the same gives, in GPa, C₁₁ = 110, C₁₂ = 51.2, C₁₃ = 31.2, C₂₂ = 156, C₂₃ = 27.7, C₃₃ = 55.6, C₄₄ = 5.6, C₅₅ = 49.2, C₆₆ = 6.2, C₁₅ = 43.3, C₂₅ = 8.7, C₃₅ = 39.2, C₄₆ = 22.1 (atoms relaxed under strains of about 1%, x along a and y in the plane of a and b). By those the crystal would be mechanically unstable, but such a fit can't show that it is. These numbers may be far off, and don't count as results."]}, "run_times": {"this_property": ["r²SCAN relaxation in a fixed cell for the elastic constants, 8 runs (12 atoms, 120 k-points): from 11 s to 22 s (both of those: 6 steps) on 16 vCPUs, summing to 2.2 min."]}}